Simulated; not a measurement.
{"formula": "Sn2TeS3", "space_group": "C2/m", "property": "electronic permittivity and Born charges", "method": {"name": "HSE06 perturbation theory, with the ions held, on the structure from r²SCAN+rVV10", "program": "dft", "known_error": "In our tests of HSE06 on 19 crystals without moments, the electronic permittivity was typically 2% from the measured one, and at worst 35% too low."}, "notes": ["The indices and the reflectance, at normal incidence, hold well below the gap and above the vibrations, and the polarisability is by Clausius and Mossotti's relation. A single permittivity is a mean over directions, and the single index and the reflectance follow from the mean electronic permittivity. The principal indices are listed lowest first, and the birefringence is their spread.", "Tensors have x along a and y in the plane of a and b, and a Born tensor is that of the atom at its site's listed position, with a row for each direction of the field. An element's sites are numbered in the structure's order.", "The structure's stability wasn't tested in HSE06.", "The values leave out spin–orbit coupling.", "The remaining notes are on the crystal's structure and ground state.", "Without spin–orbit coupling, a narrow gap in r²SCAN+rVV10 of a compound of Sb, Te, Hg or Tl can be too wide as well as too narrow."], "caution": "Some of these results are doubtful; see the notes after them.", "structure": {"cell": {"a": 12.514, "b": 7.539, "c": 9.026, "beta": 133.59}, "sites": [["Sn", "4g", 0, 0.2456, 0], ["Sn", "4i", 0.2509, 0, 0.4963], ["Te", "4i", 0.4339, 0, 0.1658], ["S", "4i", 0.0287, 0, 0.8306], ["S", "8j", 0.2196, 0.2469, 0.6673]], "relaxed_in": "r²SCAN+rVV10", "starting_structure": "a calculated one from the Open Quantum Materials Database"}, "values": {"electronic_permittivity": 8.11, "refractive_index": 2.85, "principal_refractive_indices": [2.556, 2.978, 2.989], "birefringence": 0.433, "reflectance_below_the_gap": 0.231, "electronic_polarisability_Å3_per_formula_unit": 25.9, "electronic_permittivity_tensor": [[6.54, 0, -0.11], [0, 8.87, 0], [-0.11, 0, 8.93]], "born_charges_e": [{"site": "Sn1", "mean": 3.99, "tensor": [[1.97, 0, -0.21], [0, 5.15, 0], [-0.03, 0, 4.87]]}, {"site": "Sn2", "mean": 4.17, "tensor": [[1.93, 0, 0.22], [0, 5.17, 0], [0.12, 0, 5.42]]}, {"site": "Te", "mean": -1.44, "tensor": [[-0.52, 0, 0.04], [0, -1.82, 0], [0.1, 0, -1.97]]}, {"site": "S1", "mean": -2.09, "tensor": [[-0.93, 0, -0.16], [0, -2.98, 0], [-0.1, 0, -2.37]]}, {"site": "S2", "mean": -2.32, "tensor": [[-1.22, 0.18, 0.06], [0.21, -2.76, 0.3], [-0.05, 0.34, -2.97]]}]}, "ground_state": {"method": "r²SCAN+rVV10", "program": "dft", "energy_above_hull_meV_per_atom": 40, "magnetic_order": "none"}, "notes_on_the_results": {"notes": ["The DFT code puts the error of ε∞ from its k-points at 0.15, or 1.8% of its mean, which is within the 5% that we allow.", "Light that passes straight through the layers has indices of 2.978 and 2.987, which differ by 0.010.", "Where the gap without exact exchange is narrow or closed, as it is here, HSE06's electronic permittivity can be far off.", "The remaining notes are on the crystal's structure and ground state.", "The crystal's relaxation moved far from the starting structure.", "The crystal's relaxation began in space group P-1 with 12 atoms in the primitive cell, and ended within 0.03 Å of the higher symmetry of space group C2/m."]}, "run_times": {"this_property": ["HSE06 single point (12 atoms, 3×3×3 k-mesh): 25 s on 16 vCPUs (Intel Xeon).", "HSE06 DFPT permittivity and Born charges with their ground state (12 atoms, 3×3×3 k-mesh, 6×6×6 k-mesh for the field's response in a reduced basis, 2×2×2 k-mesh for the exact exchange in that response): 45 min on 32 vCPUs (Intel Xeon).", "Together these used 24 vCPU-hours."]}}